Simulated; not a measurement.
{"formula": "PrAsO4", "space_group": "I4_1/a", "property": "Seebeck coefficient against doping and temperature", "of": {"carriers": "holes"}, "method": {"name": "Boltzmann equation at a constant relaxation time, on HSE06's bands without spin–orbit coupling, as our own script fitted them to its levels and r²SCAN's", "program": "Our DFT code and BoltzTraP2 26.3.1", "known_error": "In our only tests with gaps over 1 eV in r²SCAN, on three oxides and TiCoSb, whose gaps reach 2.2 eV, it fell short of all 14 measured coefficients, typically by a third. Those tests were with spin–orbit coupling."}, "notes": ["BoltzTraP2 interpolated the bands from 241 k-points that symmetry leaves distinct, and misses further points near the edges by about 1 meV.", "Each mass is that of one parabolic band with as many holes and the same conductivity or Seebeck coefficient.", "The values without an axis are for grains of all orientations side by side.", "While one sign of carrier conducts, the coefficient depends on how the relaxation time changes with energy, and not on its length. The second set of values has scattering in proportion to the density of states, which in doped crystals missed measurements by more, nearly always falling short, and sometimes had the wrong sign.", "Doping only moves the Fermi level in the static crystal's bands, which is crude at 10²¹ per cm³. Phonon drag and polarons are left out, and whether the crystal can be so doped or so heated isn't calculated.", "The remaining notes are on the crystal's structure and ground state.", "Pr is calculated as trivalent, with its 4f electrons held in the core, so their moment and levels are left out. Its PAW file is pslibrary's, regenerated with an added f projector that was set by agreement with VASP.", "Pr's filled 4f level can really lie above the anions' bands, and narrow the gap greatly.", "The gap in r²SCAN is usually too narrow, unless a real 4f level lies inside it."], "caution": "Some of these results are doubtful; see the notes after them.", "structure": {"origin_choice": 2, "cell": {"a": 5.15, "c": 11.743}, "sites": [["Pr", "4a", 0, 0.25, 0.125], ["As", "4b", 0, 0.25, 0.625], ["O", "16f", 0.1324, 0.0049, 0.702]], "relaxed_in": "r²SCAN", "starting_structure": "a calculated one from the Materials Project"}, "values": {"net_doping_per_cm3": [1e+18, 1e+19, 1e+20, 1e+21], "seebeck_coefficient_microvolt_per_K": {"300 K": [769, 570, 373, 184], "600 K": [850, 651, 453, 258], "900 K": [892, 694, 496, 299]}, "seebeck_coefficient_with_scattering_by_density_of_states_microvolt_per_K": {"300 K": [717, 518, 321, 131], "600 K": [806, 608, 410, 218], "900 K": [871, 673, 475, 282]}, "seebeck_coefficient_by_axis_microvolt_per_K": {"a": {"300 K": [770, 572, 374, 185], "600 K": [845, 647, 449, 252], "900 K": [882, 684, 486, 288]}, "c": {"300 K": [766, 568, 370, 183], "600 K": [861, 663, 465, 271], "900 K": [916, 718, 519, 323]}}, "conductivity_over_relaxation_time_1e18_per_ohm_m_s": {"300 K": [0.0059, 0.059, 0.58, 5.6], "600 K": [0.0046, 0.046, 0.45, 4.4], "900 K": [0.0037, 0.037, 0.37, 3.6]}, "conductivity_over_relaxation_time_by_axis_1e18_per_ohm_m_s": {"a": {"300 K": [0.0064, 0.064, 0.64, 6.2], "600 K": [0.0049, 0.049, 0.49, 4.7], "900 K": [0.0039, 0.039, 0.39, 3.8]}, "c": {"300 K": [0.0048, 0.048, 0.47, 4.5], "600 K": [0.0038, 0.038, 0.38, 3.7], "900 K": [0.0034, 0.034, 0.34, 3.3]}}, "fermi_level_below_the_valence_band_top_eV": {"300 K": [-0.17, -0.11, -0.05, 0.02], "600 K": [-0.4, -0.28, -0.16, -0.03], "900 K": [-0.65, -0.47, -0.29, -0.11]}, "conductivity_mass_in_electron_masses": {"300 K": [4.8, 4.8, 4.8, 5.0], "600 K": [6.2, 6.2, 6.2, 6.4], "900 K": [7.6, 7.6, 7.6, 7.8]}, "seebeck_mass_in_electron_masses": {"300 K": [8.4, 8.4, 8.4, 8.4], "600 K": [7.9, 7.9, 7.9, 7.8], "900 K": [7.3, 7.3, 7.3, 7.3]}, "highest_power_factor_over_relaxation_time_1e10_W_per_m_K2_s": {"300 K": 19, "600 K": 29, "900 K": 32}, "doping_at_that_power_factor_per_cm3": {"300 K": 1e+21, "600 K": 1e+21, "900 K": 1e+21}, "seebeck_coefficient_at_that_power_factor_microvolt_per_K": {"300 K": 184, "600 K": 258, "900 K": 299}, "gap_of_these_bands_eV": 6.22}, "ground_state": {"method": "r²SCAN", "program": "our DFT code", "energy_above_hull_meV_per_atom": 0, "magnetic_order_without_4f_moments": "none"}, "notes_on_the_results": {"notes": ["The bands are r²SCAN's, corrected by a fit to HSE06's own levels at 56 k-points. Near the edges the fit misses a point that is left out of it by about 3 meV, on average.", "The bands have a gap of 6.22 eV, against a gap of 5.03 eV in r²SCAN. The 4f electrons of Pr are held in the core. That leaves out their moments, which would scatter the carriers, and their levels, which may lie in the gap and trap them.", "Within 0.3 eV of their top, the valence bands have maxima at Γ (one valley, shared by 2 bands), at a point near k = (0.35, 0.23, 0.95) (4 valleys, 0.15 eV lower) and at a point near k = (0.13, 0.23, 1) (4 valleys, 0.24 eV lower). Here k is in the reciprocal axes of the conventional cell. Valleys with a barrier of under 15 meV between them count as one.", "These bands leave out spin–orbit coupling, which our DFT code can't give with the PAW files that we made to hold 4f in the core. It would change the coefficient wherever it splits or moves a band's edge, and may well split the holes', which several bands share. In VASP's r²SCAN, the bands have a gap of 4.94 eV with it, and a gap of 4.95 eV without.", "The highest power factor is sought among the dopings of 10¹⁷ to 10²¹ per cm³ that give the coefficient the carriers' own sign, and leave the Fermi level within 0.5 eV of the gap. At 300, 600 and 900 K it is still rising at one of those limits."]}, "run_times": {"this_property": ["Our DFT code, r²SCAN single point with band energies, 4 runs (12 atoms, 75 k-points): from 10 s (bands at 6 k-points) to 16 s (bands at 65 k-points) on 4 vCPUs (Intel Xeon), summing to 53 s.", "Our DFT code, r²SCAN single point with band energies (12 atoms, 75 k-points, bands at 195 k-points): 8 s on 16 vCPUs (Intel Xeon).", "Gaussian-process model of a hybrid's correction to the bands, 3 runs: 2 s each on 4 vCPUs (AMD EPYC), summing to 6 s.", "Our DFT code, HSE06 single point with band energies, 2 runs (12 atoms, 32 k-points, light settings): 65 s (bands at 20 k-points) and 2.1 min (bands at 28 k-points) on 16 vCPUs.", "BoltzTraP2, band interpolation and Boltzmann transport (12 atoms, 12 bands, 241 irreducible k-points): 7 s on 4 vCPUs (AMD EPYC).", "BoltzTraP2, band interpolation and search for valleys (12 atoms, 12 bands, 241 irreducible k-points): 4 s on 4 vCPUs (AMD EPYC).", "Together these used 57 vCPU-minutes."]}}